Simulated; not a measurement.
{"material": "amorphous Nb₀.₈Ta₀.₂O₂.₁₄N₀.₂₄ on Si", "family": "amorphous insulators on silicon, germanium and other cubic channels", "design": {"channel": "Si", "host": "Nb", "guest": "Ta", "share": 0.2, "nitrogen": 0.1}, "what": "band alignment of amorphous Nb₀.₈Ta₀.₂O₂.₁₄N₀.₂₄ and Si(001), as the mean of 10 stacks", "method": "A stack is periodic, with two abrupt interfaces on Si(001), and has no native oxide, interlayer, hydrogen or fixed charge. The insulator has just enough extra anions to take the electrons of the faces' cut bonds. The insulator was melted and quenched between the faces by the learned potential PET-MAD, with every mass set to 25 u, under restraints that keep the channel whole, its back bonds free of anions, the anions apart and the film unpolarised. Then r²SCAN relaxed it for up to about eight steps at one k-point, with the channel's inner planes held, and lined up the two sides by the potentials at their atoms. The insulator's edges are medians over 6 cells of the glass alone, which PET-MAD quenched and r²SCAN relaxed. They are from PBE0 with 1/ε∞ of exact exchange, in one snapshot of PET-MAD's zero-point and 300 K vibrations. The channel's edges are HSE06's at r²SCAN's lattice, with the valence edge raised as spin–orbit coupling raises r²SCAN's. The code is our DFT code, but for the channel's lattice and spin–orbit shift and the glass's ε∞, which are VASP's. The optical permittivity is from r²SCAN in VASP.", "check_against_measurements": {"summary": "This method failed its check, against internal photoemission from one group on 12 channels and photoemission from seven groups on silicon. Between channels, a change in the insulator's conduction edge over the channel's valence edge was 0.68 eV off (root mean square), where 0.5 was allowed and predicting no change gives 0.70. A change of insulator was 0.69 eV off for electrons, against 0.64, and 0.87 for holes, against 0.92. Without silica, both were about twice as far off as predicting no change. Against internal photoemission, the conduction edges of insulators other than silica lay 0.5 eV too low on silicon, on average, and 0.5 eV too high on germanium. Barriers for holes were 0.7 eV too high on average, and Al₂O₃'s and HfO₂'s on silicon 0.9 to 2.3 eV too high. Nine of the alloy channels weren't compared, SiGe among them. The channel's gap, which the barrier for electrons subtracts, is unchecked, as are the density, the permittivity and the bonds.", "properties": {}}, "caveats": ["The potential feels no long-range field, and it sets where the ions near the interface end up, and so the interface's dipole. Melting eight pairs again in r²SCAN moved their mean barriers by up to 0.7 eV, and the standard errors leave that out.", "A stack has a gap if r²SCAN gives it over 0.3 eV at its one k-point. The others are averaged in, and the mean is unsound if they are the majority.", "By our own rule, a cell is partly crystallised if its cations' strongest Bragg peak is over half a perfect crystal's. Glassy ones have 0.15 to 0.4 of it, and some lie between.", "The hybrid's gaps of these glasses can miss those of real films by about 2 eV either way. Silica's is 9.9 eV against a measured 8.9 (Afanas'ev and Stesmans, 2000)."], "percent_of_stacks_with_a_gap": 20.0, "channel_gap_ev": 1.117, "values": {"electron_barrier_ev": null, "hole_barrier_ev": null, "insulator_gap_ev": 4.422}, "standard_errors_of_sampling": {"electron_barrier_ev": 0.094, "hole_barrier_ev": 0.084, "insulator_gap_ev": 0.116}, "standard_deviation_between_stacks_ev": 0.192, "with_the_glass_edges_from": {"r2scan": {"electron_barrier_ev": null, "hole_barrier_ev": null}, "hse06": {"electron_barrier_ev": null, "hole_barrier_ev": null}, "dielectric_dependent_pbe0_at_rest": {"electron_barrier_ev": null, "hole_barrier_ev": null}}, "partly_crystallised_but_counted_with_the_rest": {"stacks": "0 of 10", "cells_of_the_glass": "0 of 6"}, "definitions": "The barrier for holes is the channel's valence edge less the insulator's, and that for electrons is the insulator's conduction edge less the channel's. By our own rule, the glass's valence edge passes over one filled level for every 20 anions, which in oxides usually puts it 0.2 to 0.7 eV under the highest, and with nitrogen can put it further. Its conduction edge passes over up to as many empty levels that are spread over fewer than ten atoms.", "notes_on_the_results": {"why_null": "Most of this design's stacks have no gap, so charge can cross their interfaces and pin the line-up. The mean barriers are left null, as are those of each stack with no gap."}, "run_times": ["r²SCAN and HSE06 on the channel's crystal in our DFT code (8 atoms): 26 s on 16 vCPUs (Intel Xeon).", "melt, quench and vibrations of the glass with PET-MAD, 6 runs (101 atoms): 965 to 2,262 s each on 4 vCPUs (AMD EPYC, Intel Xeon).", "r²SCAN relaxation of the glass in our DFT code, 6 runs (101 atoms): 347 to 803 s each on 16 vCPUs (AMD EPYC, Intel Xeon).", "levels of the glass in our DFT code, once with HSE06 and twice with dielectric-dependent PBE0, 6 runs (101 atoms): 312 to 714 s each on 16 vCPUs (AMD EPYC, Intel Xeon).", "melt and quench of the insulator on the channel with PET-MAD, 10 runs (218 atoms): 472 to 1,158 s each on 16 vCPUs (AMD EPYC, Intel Xeon).", "r²SCAN relaxation of the stack in our DFT code, 10 runs (218 atoms): 178 to 556 s each on 16 vCPUs (AMD EPYC, Intel Xeon)."]}